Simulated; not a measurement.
{"formula": "VB2", "space_group": "P6/mmm", "property": "barrier to an atom's migration", "of": {"atom": "B", "mechanism": "vacancy", "path": "the easiest"}, "method": {"name": "r²SCAN in a supercell, on paths from nudged elastic bands in the learned potential PET-MAD", "program": "The DFT code, with UPET 0.3.1 and ASE 3.30 for the paths", "known_error": "For vacancies in eight pure metals in our tests, plain r²SCAN missed measured barriers by 0.12 eV on average."}, "notes": ["The barrier is the least energy, above the lowest form of one isolated vacancy, at which the hops that were found join into an endless path. The energy to make the vacancy, its binding to other defects, and zero-point motion are left out.", "The supercell has 81 atoms and repeats every 9.0 Å, with the crystal's lattice held. The vacancy is neutral, since the crystal is a metal.", "The potential's own values, the neighbours at the saddle and the size corrections come from structures that the learned potential PET-MAD relaxed and DFT didn't. The potential was trained on r²SCAN.", "Each energy has its own size correction, for the strain between the defect and its periodic copies, which the potential finds in a cell of 243 atoms.", "Fixed settings of the search for hops, unless a run says otherwise: BFGS relaxes the defect's forms to 0.015 eV/Å or for 150 steps, whichever comes first. A band starts with 5 to 9 images between its ends, and has springs of 1 eV/Å² and the improved tangent. FIRE moves it to 0.3 eV/Å or for 25 steps, and then, with its top image climbing and looser limits for the others, to 0.04 eV/Å or for 80 steps. A band that passes a resting place is split there. A top image that hasn't settled is then moved on its own, by BFGS. A hop is given up if its ends relax to other places, if over 0.12 eV/Å is left on its top image, or if an atom jumps over 2.2 Å between images. In a larger cell BFGS relaxes each form and saddle to 0.01 eV/Å or for 110 steps, with a saddle kept from moving along its band. Any band still running 120 minutes into the search is stopped, and so is any relaxation at 180 minutes.", "Fixed settings of DFT's correction of a hop: it takes up to 10 quasi-Newton steps, which start from the potential's force constants and move no atom over 0.2 Å. They end once the next is predicted to change the energy by under 0.02 eV, or 0.06 after the last that is allowed, and that change is added. A saddle whose first forces reach 0.15 eV/Å (rms) is also tested by a step off it, if any step is left."], "caution": "Some of these results are doubtful; see the notes after them.", "values": {"barrier_eV": 1.09, "path_crosses_the_crystal": "in the ab plane", "hops_calculated_in_DFT": [{"between": "two B sites", "length_Å": 1.72, "direction": "along ⟨1 −1 0⟩", "saddle_above_the_lowest_form_eV": 1.09}], "neighbours_of_the_moving_atom": {"at_the_limiting_saddle": "4 V at 2.14 Å and 4 B at 2.22 Å", "nearest_other_atom_there": "V at 2.99 Å", "nearest_V_there_had_they_not_moved": "2.12 Å", "nearest_V_when_it_is_on_its_lattice_site": "6 at 2.29 Å"}, "size_correction_in_the_barrier_eV": -0.01, "by_the_learned_potential_alone": {"barrier_eV": 1.3, "energies_along_the_limiting_hop_without_size_correction_eV": [0.0, 0.3, 0.99, 1.31, 0.99, 0.3, 0.0], "limiting_hop_bows_by_Å": 0.0}}, "structure": {"cell": {"a": 2.986, "c": 3.013}, "sites": [["V", "1a", 0, 0, 0], ["B", "2d", "1/3", "2/3", 0.5]], "relaxed_in": "r²SCAN", "starting_structure": "a measured one from the Crystallography Open Database"}, "ground_state": {"method": "r²SCAN", "program": "dft", "energy_above_hull_meV_per_atom": 0, "magnetic_order": "none"}, "notes_on_the_results": {"notes": ["For the vacancy and the saddle, DFT's energy is that of a structure which the potential relaxed and DFT didn't, since DFT's forces on it were already small.", "On the potential's vacancy and saddle, r²SCAN found forces of 0.06 eV/Å (rms), so small that the energy to be gained by relaxing was only estimated.", "Joining hops into one network in all three directions takes 3.56 eV, by a calculation that rests partly on structures which only the potential relaxed.", "In the supercell the potential has 1.31 eV for the saddle that limits its own easiest path, and on the same structures, with no atom moved, a second potential, PET-OMat, has 1.04 eV.", "The search follows a limited number of forms and hops, and can miss a lower path. Of 5 candidate hops, 3 were followed to a saddle."]}, "run_times": {"this_property": ["The learned potential PET-MAD, relaxations and nudged elastic bands for a vacancy's hops (80 atoms, at least 3 paths, minima and saddles relaxed again with 242 atoms): 3.9 min on 16 vCPUs (AMD EPYC).", "The learned potential PET-MAD, finite-difference Hessian to precondition DFT's steps, 2 runs (80 atoms): 62 to 69 s each on 4 vCPUs (Intel Xeon).", "r²SCAN single point, 2 runs (80 atoms, 5×5×5 k-mesh): 40 to 48 s each on 16 vCPUs (AMD EPYC).", "Together these used 94 vCPU-minutes."]}}